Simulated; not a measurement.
{"formula": "MgHgS2", "space_group": "P3m1", "property": "point defect", "of": {"defect": "Fe on Mg's site"}, "method": {"name": "r²SCAN supercell at one k-point, searched from several starting structures in PBEsol, corrected for its size, and set against HSE06's band edges", "program": "VASP 6.6.1, with our DFT code for the band edges and the permittivity, and pydefect 0.10.1 for the correction", "known_error": "Twenty-nine levels of Ti to Cu, nearly all in tetrahedral semiconductors, were 0.2 eV from measured ones on average, but both in gaps of over 3.5 eV were 0.8 too high; formation energies were 0.5 eV off for Schottky and Frenkel pairs, nearly all in halides, and a like calculation of neutral oxygen vacancies was 0.8 eV off."}, "notes": ["Charges from +4 to −2 were calculated, in a supercell of 48 atoms whose images lie 10.6 Å apart. There, at one mean-value k-point, away from Γ, VASP relaxed 37 defect structures with PBEsol, and then, with r²SCAN, the best at each charge that the defect held. A relaxation stops, often at its first step in the second functional, once it is predicted to gain under 4 meV more in the first or 8 meV in the second, and that gain is counted. One that runs out of steps may have up to 50 meV left. The size correction (after Kumagai and Oba) uses a static permittivity of 10.0 to 12.1 by axis.", "An electron that might trap itself beside it wasn't sought. Only the nearest neighbours are listed, so longer bonds may be left out."], "caution": "Some of these results are doubtful; see the notes after them.", "structure": {"cell": {"a": 4.108, "c": 6.66}, "sites": [["Mg", "1a", 0, 0, 0], ["Hg", "1b", "1/3", "2/3", 0.4892], ["S", "1a", 0, 0, 0.6309], ["S", "1b", "1/3", "2/3", 0.105]], "relaxed_in": "r²SCAN", "starting_structure": "a calculated one from the Open Quantum Materials Database"}, "values": {"host_band_gap_eV": 1.73, "stable_charges": [1, 0], "transition_levels": [{"charges": "+1/0", "above_valence_band_eV": 0.97, "below_conduction_band_eV": 0.75}], "formation_energy_with_fermi_level_at_valence_band_top_eV": {"+1": -0.62, "0": 0.35, "-1": 2.71}, "formation_energy_with_fermi_level_in_mid_gap_eV": 0.24, "growth_for_these_energies": {"favours_the_defect": "most", "chemical_potentials_from_elements_at_0_K_eV": {"Fe": -0.67, "Mg": -2.87}, "in_equilibrium_with": ["the phases into which the crystal would decompose, in its place", "elemental Hg", "solid HgS from the Materials Project", "solid MgS from the Materials Project", "solid Fe₄S₅ from Alexandria"]}, "unpaired_electrons": {"+1": 5, "0": 4}, "capture_of_a_carrier": {"charge_before": 0, "captures": "hole", "zero_phonon_line_eV": 0.97, "relaxation_energy_eV": 0.36, "mean_phonon_energy_meV": 34, "huang_rhys_factor": 10.8, "classical_barrier_to_nonradiative_capture_eV": 0.26, "emission_peak_if_radiative_eV": 0.61, "emission_width_at_300_K_eV": 0.34}}, "ground_state": {"method": "r²SCAN", "program": "our DFT code", "energy_above_hull_meV_per_atom": 40, "magnetic_order": "none"}, "notes_on_the_results": {"notes": ["Aligned by the mean electrostatic potential, HSE06's valence-band top lies 0.37 eV below r²SCAN's, and its conduction-band bottom 0.20 eV above r²SCAN's, whose gap is 1.16 eV with the supercell's settings. These values leave out spin–orbit coupling, which narrows the ground state's gap by 0.03 eV. Unless it is said below, a deep level stays put while those edges move, so its depth changes by that edge's shift.", "At a charge of 0, with four unpaired electrons and 94% of the atoms' spin on one Fe, it has 4 S at 2.35 to 2.39 Å, where Mg had 4 S at 2.47 Å. At a charge of +1, with five unpaired electrons and 85% of the atoms' spin on one Fe, it has 4 S at 2.27 to 2.34 Å, where Mg had 4 S at 2.47 Å.", "These energies put the crystal 40 meV per atom above its competing phases of other formulas, so it is taken as level with them, which narrows the chemical potentials' range or fixes them.", "At a charge of 0 the defect can capture a hole from the valence-band top, which frees 0.97 eV. The atoms then move, by 3.4 amu^½ Å in mass-weighted distance, and give 0.36 eV to phonons, so the emission peaks at 0.61 eV. Of that relaxation, 0.17 eV is the correction for the cell's size, mostly for the ions' polarisation beyond it. The motion and its forces are only those within the cell. By the forces that set off that motion, the phonons' mean energy is 34 meV, and so the Huang–Rhys factor is 11. That makes the band 0.26 eV wide at half its height in the cold, and 0.34 eV at 300 K. The two states' parabolas cross 0.26 eV up, which is the classical barrier to capture without light. Any error in HSE06's gap passes into these energies. Stiff modes rule the phonons' mean energy, so the Huang–Rhys factor is a lower bound. This isn't the light of a transition within Fe's own d or f shells, which wasn't calculated. In our tests in GaN, this method's emission peaks were 0.15 to 0.9 eV too low.", "At a charge of +3 at least one starting structure didn't settle, or rearranged the whole cell, and is left out. Where Fe has a partly filled d or f shell, its levels are less sure, since r²SCAN misplaces such a shell.", "With the Fermi level at the valence-band top, the formation energy is 1.14 eV at a charge of +3, 1.14 eV at +2 and 5.69 eV at −2. By these runs those charges are never stable, and in a larger cell the defect may not keep them.", "With the Fermi level less than 0.62 eV above the valence-band top its energy is below zero, so it would form until it had pushed the Fermi level back.", "The remaining notes are on the crystal's structure and ground state.", "Another structure of this formula, one from Alexandria in space group Pna2_1, lies 5 meV per atom below the crystal.", "Without spin–orbit coupling, a narrow gap in r²SCAN of a compound of Sb, Te, Hg or Tl can be too wide as well as too narrow."]}, "run_times": {"this_property": ["Our DFT code, r²SCAN single point (4 atoms, 144 k-points): 5 s on 4 vCPUs (Intel Xeon).", "Our DFT code, HSE06 single point (4 atoms, 196 k-points): 22 s on 16 vCPUs (Intel Xeon).", "Our DFT code, r²SCAN single point with band energies (4 atoms, 240 k-points, bands at 4 k-points): 5 s on 4 vCPUs (Intel Xeon).", "Our DFT code, r²SCAN DFPT Γ-point phonons, permittivity and Born charges with their ground state (4 atoms, 288 k-points, 1,125-point k-mesh for the density and further k-points of its own for the field's response): 25 s on 16 vCPUs (AMD EPYC).", "pydefect, finite-size charge corrections, 43 runs: 2 to 3 s each on 4 vCPUs, summing to 91 s.", "Its runs, timed or not, include those on the perfect crystal, and any on an element, but not those behind its hull of competing phases."]}}